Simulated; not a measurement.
{"step": "(CH3)3CN* → CH3C(CH2)(CH3)N* + H*", "covered_by": "N*, 9 in the cell, or 7.3 a nm²", "face": "tetragonal MoSi₂(112)", "about": "Part of a network of reactions for the thermal atomic layer deposition of MoSi2 on itself. The slab was cut from the crystal at rev-vdW-DF2's lattice (a = 3.215, c = 7.867 Å), and is 8.3 Å thick, with its lowest 57% of atoms held and Si outermost. In rev-vdW-DF2 it had the lowest surface energy of 19 endings of 9 low-index faces that aren't polar, each in its smallest cell, at chemical potentials midway between those of the film's equilibria with its two neighbouring solids. In rev-vdW-DF2's tests of this slab with Cl, CO and an adatom, a finer k-mesh than the energies' moved an energy of adsorption by up to 0.02 eV (1.8%), a wider cell (where the site was the same) by 0.03 eV (2.3%), and more held layers by 0.09 eV (7.4%), where the percentages are of those energies' mean size. Its outer atoms shift off their symmetric places, in patterns that lie within 0.02 eV a cell of one another. The film is taken to be this form of the crystal, though it may grow in another, or be amorphous.", "method": "Plane-wave PAW DFT in our DFT code. rev-vdW-DF2 made the structures and vibrations, from starts that learned potentials proposed, and r²SCAN+rVV10, optB88-vdW and RPBE are single points on those structures. optB88-vdW is close kin to rev-vdW-DF2, so their agreement shows little. RPBE has no dispersion, so it binds large fragments too weakly, to the slab and to each other. A star marks what is adsorbed. Energies are electronic, with no zero-point energy unless they say so. PET-MAD ran with D3 dispersion. The slab is Mo24Si60, with its lowest 48 atoms held, in a cell of 1.24 nm² by 27.5 Å, with a dipole correction. Its k-mesh is 2×2 shifted for structures and 3×3 for energies, which are extrapolated from a Gaussian smearing of 0.2 eV. Each energy had a search for lower electronic states. rev-vdW-DF2's also tested for a magnet, and the other methods have spin only where it found one. In a bond or a structure the slab's atoms are marked (s) and the layer's (l), and z is from the slab's highest atom under the layer alone. Atoms count as bonded within 1.22 times the sum of their covalent radii plus 0.1 Å, and hollows of different stacking aren't told apart. Wavenumbers are with the slab held still, so by the reduced mass the stretch of a bond to one of its atoms is too low, by up to about half where that atom is much the lighter. The layer is held still too, so the stretch of a heavy atom's bond to one of its light atoms can be several times too low. The layer's copies are spectators, and whatever the equation names is added to them. Every structure has that same count, which stay whole on the slab but are arranged anew, and its energy is taken against the layer alone, as its own search arranged it, which needn't be the lowest way. What is added can squeeze the spectators into the rest of a small cell, which can cost more than on a wide face at this coverage. Only a metal atom that is added, bare or in a complex, may bond to spectators, and not if one of its ligands is their like. Any other bond to one counts as another species, and so as another step. Whether such a layer would form, or last at a process's temperature, isn't tested here. Each reactant and product is at its lowest found, in a cell of its own with the whole layer.", "the_layer_alone_in_rev-vdW-DF2": {"copies_by_their_bonds": {"N to 1 Mo and 2 Si": 7, "N to 3 Si": 2}, "it_rebuilds_the_face": "It moves atoms of the slab by up to about 1.4 Å."}, "search": "The learned potential PET-MAD began 18 scans and 40 guesses with the bonds half made, tried tops in 112 further arrangements of the spectators, and refined the lowest. DFT tried 2 of its lowest paths, and a lower one may exist. Moves between sites, of the spectators too, are taken to be faster than the step.", "known_errors": ["Against 15 barriers of small molecules on Ru, Rh, Ir and NiAl, derived from measurements (three are those of functionals that match molecular beams, one of them RPBE), the mean absolute error was 0.41 eV (46% of the mean size) in rev-vdW-DF2, 0.50 (55%) in r²SCAN+rVV10, 0.35 (39%) in optB88-vdW and 0.16 (18%) in RPBE. On average rev-vdW-DF2 put the 7 from the gas 0.56 eV (77%) too low, the 5 splittings on the surface 0.29 eV (31%) too low and the 3 recombinations 0.28 eV (22%) too high. In rev-vdW-DF2, 29 differences between them of over 0.2 eV (0.87 on average) were 58% off, and 86% had the right sign. So rev-vdW-DF2 missed our pass mark (0.2 eV and 25%, with differences under 50% off and 85% right in sign). RPBE met it. Trends between faces are barely tested. No measured case had a halogen, a precursor or a large ligand, or was on Mo or a silicide.", "That check is of clean faces. Among spectators only two values were checked, water's binding among O on Ru and CO's barrier to burning among O on Rh (with 0.44 of a layer, against the measured 0.5), and the mean absolute error was 0.18 eV (20% of the mean size) in rev-vdW-DF2, 0.33 (37%) in r²SCAN+rVV10, 0.18 (21%) in optB88-vdW and 0.27 (30%) in RPBE. These are too few for a pass.", "A lower arrangement may exist. A fragment that is no step's reactant has seldom had such a start.", "Of 161 random states and tops on covered faces, a search twice as long from another seed found one lower by over 0.1 eV for 29 (18%), by 1.12 eV at most, and only a higher one for 25. It found one for 1 of the 2 that had none.", "In 14 random cases with no spin in the narrower cells, VASP's r²SCAN+rVV10 gave the saddles' heights over their two ends within 0.008 eV of this program's on average (1.0% of their mean size), and 0.04 eV at worst."], "outcome": "The top is a saddle that was converged on DFT's forces, with a negative curvature along its mode. DFT relaxations from its two sides gave the structures before and after it. Those could stop at 0.05 eV/Å, so either may be a shelf and no true minimum.", "top_above_the_reactants_eV": {"covered": {"rev-vdW-DF2": 1.76, "r²SCAN+rVV10": 1.77, "optB88-vdW": 1.82, "RPBE": 1.87, "range": "0.11 eV, 6% of their mean size (0.06 eV without RPBE)"}, "clean": {"rev-vdW-DF2": 1.81, "r²SCAN+rVV10": 1.79, "optB88-vdW": 1.91, "RPBE": 1.85}}, "top_above_the_products_eV": {"covered": {"rev-vdW-DF2": 2.41, "r²SCAN+rVV10": 2.46, "optB88-vdW": 2.6, "RPBE": 2.18, "range": "0.42 eV, 17% of their mean size (0.19 eV without RPBE)"}, "clean": {"rev-vdW-DF2": 2.21, "r²SCAN+rVV10": 2.31, "optB88-vdW": 2.32, "RPBE": 2.23}}, "reaction_energy_eV": {"covered": {"rev-vdW-DF2": -0.65, "r²SCAN+rVV10": -0.69, "optB88-vdW": -0.78, "RPBE": -0.31, "range": "0.47 eV, 77% of their mean size (0.13 eV without RPBE)", "signs": "agree"}, "clean": {"rev-vdW-DF2": -0.4, "r²SCAN+rVV10": -0.52, "optB88-vdW": -0.41, "RPBE": -0.38}}, "rise_of_the_top_from_the_clean_face_eV": {"rev-vdW-DF2": 0.13, "r²SCAN+rVV10": -0.08, "optB88-vdW": 0.04, "RPBE": 0.11, "range": "0.21 eV, of values near zero (0.21 eV without RPBE)", "signs": "differ"}, "rates": {"about": "By transition-state theory, at kT/h over the highest in free energy of the top and the two sides, with no tunnelling, diffusion or count of equivalent paths. Where two fragments meet, a constant is per site, and is to be multiplied by both coverages. The adsorbate's atoms vibrate harmonically on a rigid slab, with imaginary modes and those under 50 cm⁻¹ raised to that, which understates the entropy of what is loosely bound. They leave out the layer's own vibrations and the entropy of its arrangements.", "°C": [200, 300, 400], "forward": {"rev-vdW-DF2_zero_point_change_to_the_top_eV": -0.16, "rev-vdW-DF2_prefactor_over_the_top_at_300_°C_per_s": "3.1e+12", "log10_rate_constant_per_s": {"rev-vdW-DF2": [-4.6, -1.6, 0.6], "r²SCAN+rVV10": [-4.7, -1.7, 0.5], "optB88-vdW": [-5.3, -2.1, 0.1], "RPBE": [-5.8, -2.5, -0.3], "range": [1.2, 0.9, 0.9], "range_without_RPBE": [0.7, 0.5, 0.5]}}, "backward": {"rev-vdW-DF2_zero_point_change_to_the_top_eV": -0.07, "rev-vdW-DF2_prefactor_over_the_top_at_300_°C_per_s": "2.0e+13", "log10_rate_constant_per_s": {"rev-vdW-DF2": [-11.6, -7.2, -4.1], "r²SCAN+rVV10": [-12.2, -7.7, -4.5], "optB88-vdW": [-13.7, -8.9, -5.5], "RPBE": [-9.2, -5.2, -2.4], "range": [4.5, 3.7, 3.1], "range_without_RPBE": [2.1, 1.7, 1.4]}}}, "in_rev-vdW-DF2": {"apart": {"(CH3)3CN*": "N to 1 Mo and 2 Si", "CH3C(CH2)(CH3)N*": "C to 1 Si; N to 2 Si", "H*": "H to 1 Si"}, "along_the_path": {"before": {"eV_against_the_top_on_the_structures_mesh": -1.77, "parting_C10–H13_Å": 1.1, "bonded": "N to 1 Mo and 2 Si"}, "top": {"eV_against_the_top_on_the_structures_mesh": 0.0, "parting_C10–H13_Å": 1.57, "bonded": "C to 1 Si; H to 1 Si; N to 1 Mo and 2 Si"}, "after": {"eV_against_the_top_on_the_structures_mesh": -1.71, "parting_C10–H13_Å": 2.68, "bonded": "C to 1 Si; H to 1 Mo and 1 Si; N to 1 Mo and 2 Si"}}, "at_the_top": {"bonds_to_the_slab_Å": {"C10–Si(s)": [2.32], "H13–Si(s)": [1.56], "N14–Si(s)": [1.8, 1.81], "N14–Mo(s)": [2.36]}, "own_bonds_Å": {"C1–C5": 1.54, "C5–C6": 1.53, "C5–C10": 1.58, "C5–N14": 1.51}, "bader_charge_e": -1.82, "bader_charges_e": {"C1": 0.02, "C5": 0.32, "C6": 0.01, "C10": -0.23, "N14": -1.76}, "work_function_eV": {"the_layer_alone": 5.13, "with_it": 4.34}, "wavenumbers_cm-1": "1139i 89 115 135 222 241 267 291 319 379 396 482 521 565 694 752 798 864 906 925 995 1082 1105 1136 1156 1239 1351 1370 1393 1420 1434 1442 1454 1883 2937 2940 2960 3006 3008 3019 3022 3027", "to_the_nearest_spectators_Å": ["H8–N(l) 2.46", "N14–N(l) 2.89", "N14–N(l) 2.94"], "structure_Å": "C1 0.00 0.00 3.00; H2 -0.64 -0.88 3.15; H3 1.02 -0.34 2.75; H4 0.05 0.56 3.95; C5 -0.58 0.89 1.89; C6 -1.96 1.41 2.31; H7 -1.86 2.05 3.20; H8 -2.43 2.02 1.52; H9 -2.62 0.57 2.57; C10 0.38 2.12 1.65; H11 1.14 2.15 2.44; H12 -0.20 3.05 1.65; H13 1.38 2.87 0.71; N14 -0.75 -0.01 0.69; Si(s) 1.43 1.75 -0.38; Mo(s) -0.65 0.81 -1.53; Si(s) 0.71 -0.76 -0.05; Si(s) -2.23 -0.74 -0.05; N(l) -2.19 4.05 0.18; N(l) 0.60 -2.50 0.12; N(l) -2.24 -2.44 -0.04"}}, "doubts": ["Some of these results are doubtful; see the notes after them."], "notes_on_the_results": {"doubts": ["(CH3)3CN*, with the layer, moves an atom of the slab by about 1.61 Å, so it doesn't simply lie on the face as that was cut.", "In rev-vdW-DF2 2 of 6 starts of (CH3)3CN* didn't stay as they were. The lowest of those moved an atom of the surface by 2.0 Å, 0.44 eV below the given state, which may be short-lived.", "CH3C(CH2)(CH3)N*, with the layer, moves an atom of the slab by about 1.31 Å, so it doesn't simply lie on the face as that was cut.", "CH3C(CH2)(CH3)N* on the clean face moves an atom of the slab by 0.76 Å, so it doesn't simply lie on the face as that was cut.", "H*, with the layer, moves an atom of the slab by about 1.55 Å, so it doesn't simply lie on the face as that was cut.", "The top, with the layer, moves an atom of the slab by about 1.54 Å, so it doesn't simply lie on the face as that was cut."]}, "run_times": ["a search for a fragment's layers with the learned potential PET-MAD (102 atoms): 1,936 s on 16 vCPUs (AMD EPYC).", "anneals by molecular dynamics, and relaxations with a learned potential, and not DFT (93 atoms): 38 s on one shared H100.", "relaxations with a learned potential, and not DFT (93 atoms): 1 s on one shared H100.", "rev-vdW-DF2 relaxation of a slab in our DFT code, 5 runs (93 atoms): 66 to 468 s each on 16 vCPUs (AMD EPYC, Intel Xeon).", "rev-vdW-DF2 single point on a slab in our DFT code, with a search for lower electronic states, 4 runs (93 to 107 atoms): 23 to 669 s each on 16 vCPUs (AMD EPYC, Intel Xeon).", "a search for a fragment's poses with the learned potential PET-MAD (98 atoms): 935 s on 16 vCPUs (Intel Xeon).", "a search for a step's saddles with the learned potential PET-MAD, 2 runs (98 to 107 atoms): 1,404 to 3,558 s each on 16 vCPUs (AMD EPYC, Intel Xeon).", "a search for a fragment's poses among spectators with the learned potential PET-MAD (107 atoms): 620 s on 16 vCPUs (Intel Xeon).", "rev-vdW-DF2 search for a saddle and its ends in our DFT code, with the learned potential PET-MAD choosing the steps (107 atoms): 1,293 s on 16 vCPUs (AMD EPYC).", "r²SCAN+rVV10 single point on a slab in our DFT code, with a search for lower electronic states, 2 runs (93 to 107 atoms): 226 to 385 s each on 16 vCPUs (Intel Xeon).", "optB88-vdW single point on a slab in our DFT code, with a search for lower electronic states, 2 runs (93 to 107 atoms): 56 to 74 s each on 16 vCPUs (AMD EPYC, Intel Xeon).", "RPBE single point on a slab in our DFT code, with a search for lower electronic states, 2 runs (93 to 107 atoms): 47 to 85 s each on 16 vCPUs (AMD EPYC, Intel Xeon).", "rev-vdW-DF2 force constants of an adsorbate by finite differences in our DFT code, 3 runs (107 atoms): 557 to 785 s each on 16 vCPUs (AMD EPYC, Intel Xeon)."]}